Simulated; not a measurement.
{"formula": "Hf6CrBi2", "space_group": "P-62m", "property": "plasma frequency and Fermi velocity", "method": {"name": "r²SCAN", "program": "The DFT code and BoltzTraP2 26.3.1", "known_error": "In our tests on 28 metals, its plasma frequencies missed the measured ones by 13% in the median and were mostly too high, most of all in the magnets Fe and FeSn, at 1.7 and 2.6 times the measured."}, "notes": ["BoltzTraP2 interpolated the bands from 120 irreducible k-points. The sums over the Fermi surface are at 300 K, without spin–orbit coupling. The plasma frequency is Drude's, unscreened. All electrons are taken to have one mean free path λ, which isn't calculated. Correlations that make electrons heavier are left out.", "These are the figures of the magnetic order that is given, and can change much with that order.", "The remaining notes are on the crystal's structure and ground state.", "r²SCAN puts the magnetic metals Cr, Fe and Co too low in energy beside many of their compounds, so one that has been made can seem unstable, most of all where that element is among its competing phases.", "r²SCAN can give a metal moments that are too large, or that the real one lacks, and can choose the wrong order."], "caution": "The crystal's structure or ground state is in some doubt; see the notes after the results.", "structure": {"cell": {"a": 7.784, "c": 3.763}, "sites": [["Hf", "3f", 0.3853, 0, 0], ["Hf", "3g", 0.7621, 0, 0.5], ["Cr", "1a", 0, 0, 0], ["Bi", "2d", "1/3", "2/3", 0.5]], "relaxed_in": "r²SCAN", "starting_structure": "a calculated one from the Open Quantum Materials Database"}, "values": {"plasma_frequency_eV": 2.6, "rms_fermi_velocity_1e5_m_per_s": 3.21, "resistivity_times_mean_free_path_1e-16_ohm_m2": 24.6, "lowest_plasma_frequency_eV": 1.61, "highest_plasma_frequency_eV": 3.89, "resistivity_times_mean_free_path_along_best_axis_1e-16_ohm_m2": 11.0, "resistivity_times_mean_free_path_along_worst_axis_1e-16_ohm_m2": 63.3, "spin_polarisation_of_current_percent": 45}, "ground_state": {"method": "r²SCAN", "program": "dft", "energy_above_hull_meV_per_atom": 64, "magnetic_order": "ferromagnetic", "kind_of_order_is_decided_in_this_method": false}, "notes_on_the_results": {"notes": ["The plasma frequency is 1.61 eV in the ab plane and 3.89 along c, with a root mean square of 2.60.", "The resistivity times λ is 63.3 × 10⁻¹⁶ Ω m² in the ab plane and 11.0 along c, with a harmonic mean of 24.6.", "The mean plasma frequency is 2.22 eV for the majority spin and 1.36 eV for the minority spin, which add in squares. In these sums the two spins have 0.32 and 0.23 states per eV and atom, with root-mean-square velocities of 3.58 and 2.60 × 10⁵ m/s. With one relaxation time, the current's spin polarisation is 45%, in favour of the majority spin.", "The remaining notes are on the crystal's structure and ground state.", "The magnetic order is undecided, since the lowest states are too close to rank with confidence."]}, "run_times": {"this_property": ["r²SCAN single point with band energies, 3 runs (9 atoms, 624 k-points, spin-polarised): from 17 s (bands at 49 k-points) to 2.1 min (bands at 320 k-points) on 16 vCPUs, summing to 3.1 min.", "BoltzTraP2, band interpolation and Boltzmann transport, 2 runs (9 atoms, 14 bands): 4 s (49 irreducible k-points) and 4 s (120 irreducible k-points) on 4 vCPUs (AMD EPYC).", "Together these used 50 vCPU-minutes."]}}